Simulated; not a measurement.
{"formula": "Rb3YF6", "space_group": "Fm-3m", "property": "Bader charges", "method": {"name": "r²SCAN, with Bader's analysis of the density", "program": "our DFT code", "known_error": "In our tests on over 100 crystals, our DFT code's and VASP's mean charges of an element differed by 0.01 e in the median, and by about 0.3 e at most, in perchlorates, where our DFT code's match a calculation with all the electrons."}, "notes": ["A Bader charge is not an oxidation state: in a salt it's usually smaller, and in an alloy it also counts how the atoms share the space.", "Our own script averages the atoms' charges, and gives any maximum of the density on a bond between two like atoms of a non-metal or metalloid to those atoms.", "The remaining notes are on the crystal's structure and ground state.", "The gap of a halide in r²SCAN is typically 25 to 35% too narrow, by our tests."], "structure": {"cell": {"a": 9.566}, "sites": [["Rb", "4a", 0, 0, 0], ["Rb", "8c", 0.25, 0.25, 0.25], ["Y", "4b", 0.5, 0.5, 0.5], ["F", "24e", 0.2745, 0, 0]], "relaxed_in": "r²SCAN", "starting_structure": "a calculated one from the Materials Cloud three-dimensional crystals database, as copied in the data set Massive Atomic Diversity"}, "values": {"mean_charges_e": {"Rb": 0.92, "Y": 2.35, "F": -0.85}, "mean_basin_volumes_Å3": {"Rb": 28.8, "Y": 12.1, "F": 19.7}}, "ground_state": {"method": "r²SCAN", "program": "our DFT code", "energy_above_hull_meV_per_atom": 66, "magnetic_order": "none"}, "notes_on_the_results": {"notes": ["The remaining notes are on the crystal's structure and ground state.", "Another structure of this formula, one built by analogy with a form of K₃YF₆, in space group P2_1/c, lies 57 meV per atom below the crystal."]}, "run_times": {"this_property": ["Our DFT code, r²SCAN single point with Bader charges (10 atoms, 6×6×6 k-mesh): 5 s on 4 vCPUs (AMD EPYC)."]}}